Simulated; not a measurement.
{"conductor": "OsAl (CsCl type)", "space_group": "Pm-3m (221)", "shape": "a free-standing (110) film", "atoms_in_the_bare_cut's_repeat": "Al9Os9", "nominal_thickness_nm_at_r²SCAN's_lattice": 1.91, "series": ["The (110) films of OsAl (CsCl type)", "Conductors' bare films of about 1.8 nm in thickness"], "about": "The ballistic conductance counts the channels that are open along the current, with the atoms at rest. It's the most that this perfect periodic structure could pass, with ideal contacts, and isn't a resistivity: a real line conducts far less once it's longer than a mean free path, and roughness can scatter its surface's states most.", "method": "Plane-wave PAW DFT in VASP, in r²SCAN, PBEsol, RPBE and PBEsol+SOC, at 450 eV, with the datasets Al and Os, about 15 Å of vacuum and no dipole correction. The structure is r²SCAN's, and in PBEsol and RPBE it's scaled evenly to that method's own bulk volume, without being relaxed again. PBEsol+SOC adds spin–orbit coupling to PBEsol's converged potential, without further self-consistency. The self-consistent run, which gives the work function, has a Gaussian smearing of 0.06 eV, and k-points that span 60 Å or more. In its fixed potential we took the bands and their slopes at 165 k-points in r²SCAN. Our own script then continued each level linearly across its cell of that mesh, found the chemical potential at 300 K, and averaged the number of open channels over the electrons' energies. The bulk's values are calculated likewise, along the same direction. The nominal thickness is that of a layer that holds the conductor's atoms at the bulk's mean volume for an atom. The excess energy is at 0 K, over as much of the bulk crystal as its atoms make. 1 fΩ m² is 10⁻¹⁵ Ω m², and one quantum is 77.5 µS.", "structure_found_by": "It's a flat cut through the crystal. It keeps r²SCAN's bulk lattice along its plane, in the shortest repeat. PBEsol relaxed all its atoms, both as cut and from a shaken start with no symmetry. The shaken one ended no lower, to within 7 meV, so r²SCAN then relaxed the other. Longer repeats and other packings weren't searched, so it needn't be the lowest form, and a real film might reconstruct or break up. r²SCAN's relaxation has 0.1 eV of smearing, and k-points that span 40 Å or more. With those it also tried a start with parallel moments and one with mixed signs. No moment of 0.1 μB stayed that lowers the cell by 3 meV, so the final runs start with no spin.", "tests": "Our sums gave free electrons' exact conductance within 1% in one, two and three dimensions, but they can miscount at a node or a small gap, usually upwards, unless the mesh there is very fine. Several metals' bulk conductances are within about 1% of those that a second code, our DFT code, gave by another method, and CoSi's and CuAl2's within 3%. A finer mesh moved most tested bulks' by at most about 1%. In seven films, of Cu, Ru, Mo, NiAl, MoP, CoSi and NbAs, a cutoff of 600 eV, 5 Å more vacuum, denser k-points or a finer mesh for the bands moved r²SCAN's conductance by at most 1.1%, its excess energy by 0.4% and its work function by 0.03 eV (0.7%). ", "lab_check": "The conductance hasn't been checked against measurements. The work functions missed our check, on 24 clean faces of ten elements, in films of 1.5 nm or more, against Derry, Kern and Worth's recommended values (as arXiv:1902.07811 quotes them). On average r²SCAN's were 0.28 eV (5.9%) off, PBEsol's 0.20 eV (4.2%) and RPBE's 0.41 eV (8.7%), mostly too low, where our mark was 5%. Their changes between faces were 38 to 43% off, against a mark of 35%, though about 89% had the right sign.", "results": {"r²SCAN": {"ballistic_conductance_along": {"[001]": {"in_quanta_of_2e2_over_h_per_nm_of_width": 28.4, "per_area_of_the_cross_section_per_fOhm_m2": 1.15, "the_bulk's_per_fOhm_m2": 1.26, "over_the_bulk's": 0.916, "quanta_with_the_chemical_potential_shifted_by_eV": {"-0.2": 29.5, "-0.1": 28.8, "+0.1": 26.7, "+0.2": 25.1}, "conductivity_over_the_bulk's_if_all_states_had_one_lifetime": 0.704}, "[1-10]": {"in_quanta_of_2e2_over_h_per_nm_of_width": 23.7, "per_area_of_the_cross_section_per_fOhm_m2": 0.963, "the_bulk's_per_fOhm_m2": 1.36, "over_the_bulk's": 0.709, "quanta_with_the_chemical_potential_shifted_by_eV": {"-0.2": 25.0, "-0.1": 24.7, "+0.1": 22.5, "+0.2": 21.1}, "conductivity_over_the_bulk's_if_all_states_had_one_lifetime": 0.533}}, "density_of_states_at_the_chemical_potential_per_eV_and_atom_of_the_conductor": 0.757, "the_bulk's_density_of_states": 0.623, "work_function_eV": 4.89, "excess_energy_eV_per_atom": 0.234, "excess_energy_per_nominal_surface_J_m2": 2.65}, "PBEsol": {"lengths_scaled_by": 0.9991, "ballistic_conductance_along": {"[001]": {"in_quanta_of_2e2_over_h_per_nm_of_width": 27.6, "per_area_of_the_cross_section_per_fOhm_m2": 1.12, "the_bulk's_per_fOhm_m2": 1.27, "over_the_bulk's": 0.886, "quanta_with_the_chemical_potential_shifted_by_eV": {"-0.2": 29.7, "-0.1": 28.2, "+0.1": 26.6, "+0.2": 25.2}, "conductivity_over_the_bulk's_if_all_states_had_one_lifetime": 0.687}, "[1-10]": {"in_quanta_of_2e2_over_h_per_nm_of_width": 23.3, "per_area_of_the_cross_section_per_fOhm_m2": 0.948, "the_bulk's_per_fOhm_m2": 1.37, "over_the_bulk's": 0.692, "quanta_with_the_chemical_potential_shifted_by_eV": {"-0.2": 24.7, "-0.1": 24.0, "+0.1": 22.0, "+0.2": 20.7}, "conductivity_over_the_bulk's_if_all_states_had_one_lifetime": 0.51}}, "density_of_states_at_the_chemical_potential_per_eV_and_atom_of_the_conductor": 0.787, "the_bulk's_density_of_states": 0.643, "work_function_eV": 4.98, "excess_energy_eV_per_atom": 0.238, "excess_energy_per_nominal_surface_J_m2": 2.7}, "RPBE": {"lengths_scaled_by": 1.0117, "ballistic_conductance_along": {"[001]": {"in_quanta_of_2e2_over_h_per_nm_of_width": 27.5, "per_area_of_the_cross_section_per_fOhm_m2": 1.11, "the_bulk's_per_fOhm_m2": 1.23, "over_the_bulk's": 0.897, "quanta_with_the_chemical_potential_shifted_by_eV": {"-0.2": 29.3, "-0.1": 28.1, "+0.1": 26.2, "+0.2": 24.6}, "conductivity_over_the_bulk's_if_all_states_had_one_lifetime": 0.7}, "[1-10]": {"in_quanta_of_2e2_over_h_per_nm_of_width": 22.9, "per_area_of_the_cross_section_per_fOhm_m2": 0.919, "the_bulk's_per_fOhm_m2": 1.33, "over_the_bulk's": 0.69, "quanta_with_the_chemical_potential_shifted_by_eV": {"-0.2": 24.6, "-0.1": 23.8, "+0.1": 21.5, "+0.2": 20.2}, "conductivity_over_the_bulk's_if_all_states_had_one_lifetime": 0.513}}, "density_of_states_at_the_chemical_potential_per_eV_and_atom_of_the_conductor": 0.827, "the_bulk's_density_of_states": 0.683, "work_function_eV": 4.74, "excess_energy_eV_per_atom": 0.202, "excess_energy_per_nominal_surface_J_m2": 2.24}, "PBEsol+SOC": {"lengths_scaled_by": 0.9991, "ballistic_conductance_along": {"[001]": {"in_quanta_of_2e2_over_h_per_nm_of_width": 25.0, "per_area_of_the_cross_section_per_fOhm_m2": 1.02, "the_bulk's_per_fOhm_m2": 1.21, "over_the_bulk's": 0.84, "quanta_with_the_chemical_potential_shifted_by_eV": {"-0.2": 26.7, "-0.1": 24.7, "+0.1": 24.5, "+0.2": 22.3}, "conductivity_over_the_bulk's_if_all_states_had_one_lifetime": 0.627}, "[1-10]": {"in_quanta_of_2e2_over_h_per_nm_of_width": 20.1, "per_area_of_the_cross_section_per_fOhm_m2": 0.818, "the_bulk's_per_fOhm_m2": 1.25, "over_the_bulk's": 0.654, "quanta_with_the_chemical_potential_shifted_by_eV": {"-0.2": 21.7, "-0.1": 20.7, "+0.1": 19.6, "+0.2": 18.6}, "conductivity_over_the_bulk's_if_all_states_had_one_lifetime": 0.497}}, "density_of_states_at_the_chemical_potential_per_eV_and_atom_of_the_conductor": 0.703, "the_bulk's_density_of_states": 0.63}}, "agreement_on_the_conductance_per_area": {"[001]": {"range_across_methods_as_percent_of_their_mean": 12, "it_is": "below the bulk's in every method"}, "[1-10]": {"range_across_methods_as_percent_of_their_mean": 16, "it_is": "below the bulk's in every method"}}, "inside_the_film": {"about": "In r²SCAN. The shares of the conductance along [001] weigh each state by its projections on the atoms' spheres, which favour d orbitals.", "layers": 9, "spacings_of_the_top_layers_in_the_bulk_and_here_A": [[2.12, 2.12], [2.12, 2.105], [2.12, 2.121]], "percent_of_the_conductance_by_layer_from_the_top": [["AlOs", 13.6], ["AlOs", 11.7], ["AlOs", 9.0], ["AlOs", 10.2], ["AlOs", 11.0], ["AlOs", 10.2], ["AlOs", 9.0], ["AlOs", 11.7], ["AlOs", 13.6]]}, "structure_in_r²SCAN": {"repeat_A": [[2.9976, 0.0, 0.0], [0.0, 4.2392, 0.0]], "currents'_directions": {"[001]": [1.0, 0.0, 0.0], "[1-10]": [0.0, 1.0, 0.0]}, "atoms_A": [["Os", 1.499, 2.12, 7.557], ["Al", 0.0, 0.0, 7.505], ["Os", 1.499, 0.0, 9.655], ["Al", 0.0, 2.12, 9.646], ["Os", 1.499, 2.12, 11.75], ["Al", 0.0, 0.0, 11.763], ["Os", 1.499, 0.0, 13.877], ["Al", 0.0, 2.12, 13.877], ["Os", 1.499, 2.12, 16.0], ["Al", 0.0, 0.0, 16.0], ["Os", 1.499, 0.0, 18.123], ["Al", 0.0, 2.12, 18.123], ["Os", 1.499, 2.12, 20.25], ["Al", 0.0, 0.0, 20.237], ["Os", 1.499, 0.0, 22.345], ["Al", 0.0, 2.12, 22.354], ["Os", 1.499, 2.12, 24.443], ["Al", 0.0, 0.0, 24.495]]}, "run_times": ["r²SCAN relaxation of a bulk crystal, in VASP (2 atoms): 13 s on 16 vCPUs (AMD EPYC).", "r²SCAN bands of a bulk crystal, in VASP (2 atoms): 427 s on 16 vCPUs (AMD EPYC).", "PBEsol relaxation of a bulk crystal, in VASP, 2 runs (2 atoms): 7 to 10 s each on 16 vCPUs (AMD EPYC, Intel Xeon).", "PBEsol bands of a bulk crystal, in VASP (2 atoms): 176 s on 16 vCPUs (AMD EPYC).", "RPBE relaxation of a bulk crystal, in VASP, 2 runs (2 atoms): 8 to 12 s each on 16 vCPUs (AMD EPYC).", "RPBE bands of a bulk crystal, in VASP (2 atoms): 134 s on 16 vCPUs (Intel Xeon).", "PBEsol bands with spin–orbit coupling of a bulk crystal, in VASP (2 atoms): 697 s on 16 vCPUs (AMD EPYC).", "PBEsol relaxation of a film, in VASP, 2 runs (18 atoms): 415 to 998 s each on 16 vCPUs (AMD EPYC, Intel Xeon).", "r²SCAN relaxation of a film, in VASP (18 atoms): 1,023 s on 16 vCPUs (Intel Xeon).", "r²SCAN single point of a film, in VASP, 2 runs (18 atoms): 1,681 to 1,902 s each on 16 vCPUs (AMD EPYC).", "r²SCAN bands of a film, in VASP (18 atoms): 3,151 s on 16 vCPUs (AMD EPYC).", "r²SCAN single point of a bulk crystal, in VASP (2 atoms): 202 s on 16 vCPUs (AMD EPYC).", "PBEsol bands of a film, in VASP (18 atoms): 1,103 s on 16 vCPUs (AMD EPYC).", "PBEsol single point of a bulk crystal, in VASP (2 atoms): 40 s on 16 vCPUs (Intel Xeon).", "RPBE bands of a film, in VASP (18 atoms): 905 s on 16 vCPUs (AMD EPYC).", "RPBE single point of a bulk crystal, in VASP (2 atoms): 67 s on 16 vCPUs (Intel Xeon).", "PBEsol bands with spin–orbit coupling of a film, in VASP (18 atoms): 5,952 s on 16 vCPUs (AMD EPYC)."]}